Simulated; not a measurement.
{"formula": "BaPuPt2As2", "space_group": "P-3m1", "property": "magnetic ground state among collinear orders", "method": {"name": "r²SCAN", "program": "dft", "known_error": "On compounds of Ce, Yb and the actinides in our tests, it told rightly whether a magnet has a net moment or is an antiferromagnet in 29 of 41, and gave moments to 30 of 43 that have no magnetic order."}, "notes": ["The moments are spins alone, and a site's is that within a sphere whose radius is about 0.4 of its atom's shortest bond.", "The values with spin–orbit coupling rest on a further run, with no atom moved and the spins started along c. All the others leave it out. A small change in an actinide's spin doesn't show that the coupling matters little.", "A partly filled 5f shell has several states in r²SCAN, and a calculation can end in one that is up to 0.1 eV per atom above the lowest, with another gap and another ranking of the magnetic orders. In our tests, r²SCAN's volumes for metals with moments on plutonium ran from 6% too small to 10% too large.", "The moments on plutonium are the spins alone, without the orbital moment, which opposes the spin and is usually as large or larger. The real moments on plutonium, and their order, may be quite different, and in many such metals they vanish. With five 5f electrons plutonium's real moment is about 1 μB at most, and with six it is zero, so a larger spin here doesn't mean a larger real moment.", "DFT can miss strong correlation in the 5f bands of plutonium, so the real states at the Fermi level may be quite different.", "r²SCAN can give a metal moments that are too large, or that the real one lacks, and can choose the wrong order."], "caution": "Some of these results are doubtful; see the notes after them.", "values": {"magnetic_order": "antiferromagnetic", "kind_of_order_is_decided_in_this_method": true, "net_moment_μB_per_formula_unit": 0.0, "site_moments_μB": {"Pu": [4.81, -4.81]}, "with_spin_orbit": {"sizes_of_spin_moments_μB": {"Pu": 4.56}}, "without_it_on_the_same_k_points": {"sizes_of_spin_moments_μB": {"Pu": 4.81}}, "list_of_orders": [{"order": "the ground state's order (spins opposed in 2/3 of the Pu–Pu pairs at 4.34 Å and all at 8.60 Å)", "energy_meV_per_magnetic_atom": -24}, {"order": "spins opposed in 2/3 of the Pu–Pu pairs at 4.34 Å and none at 8.60 Å", "energy_meV_per_magnetic_atom": -24}, {"order": "spins opposed in none of the Pu–Pu pairs at 4.34 Å and all at 8.60 Å", "energy_meV_per_magnetic_atom": -0.2}, {"order": "parallel spins", "energy_meV_per_magnetic_atom": 0}]}, "structure": {"cell": {"a": 4.334, "c": 8.612}, "sites": [["Ba", "1a", 0, 0, 0], ["Pu", "1b", 0, 0, 0.5], ["Pt", "2d", "1/3", "2/3", 0.2815], ["As", "2d", "1/3", "2/3", 0.7241]], "relaxed_in": "r²SCAN", "starting_structure": "a calculated one from the Alexandria database"}, "ground_state": {"method": "r²SCAN", "program": "dft", "energy_above_hull_meV_per_atom": 0}, "notes_on_the_results": {"notes": ["By their coarse meshes of k-points, the list's energies can be several meV off.", "Spins are opposed in 2/3 of the Pu–Pu pairs at 4.33 Å. The spins form alternating (011) layers, 3.4 Å apart.", "This is the lowest state found from four collinear starts. The list's distances and energies, per Pu, are from rougher runs with fewer k-points, on the structure relaxed from parallel spins. With the two compared states relaxed and with the full k-points, this state lies 10.7 meV per Pu below parallel spins.", "Spin–orbit coupling takes the ground state's density of states at the Fermi level from 0.95 to 0.53 per eV per atom. So large a change may come from a sharp peak, and is then unreliable."]}}